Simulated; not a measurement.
{"material": "amorphous SiO₂/largely crystalline HfO₂ with an oxide layer of 75% Ca and 25% In", "family": "dipole layers between amorphous silica and largely crystalline hafnia", "design": {"dopant": "In", "codopant": "Ca", "share": 75}, "added_cations_1e14_per_cm2": {"Ca": 5.44, "In": 1.81}, "method": "Learned potentials made this structure. NEP89 quenched the two films, and PET-MAD relaxed them, and then, with every mass set to 25 u, melted the middle of the stack at 5000 K, held it at 3200 K for 4.5 ps, cooled it to 1400 K in 9 ps and then to 100 K, and relaxed it. r²SCAN at 500 eV (PAW, Γ point, dipole correction) then relaxed it for up to 12 steps, towards 0.12 eV/Å. Atoms tagged 0 stayed where the potentials put them, and those tagged 2 moved as one body. The undoped stacks' and crystalline oxides' values were calculated beforehand in the DFT code, with the same PAW files. A threshold shift is the vacuum step of a blank, which is the same stack with a layer of HfO₂, less this stack's.", "check_against_measurements": "This method missed its check: for six elements, differences between mean shifts were 0.32 V off, where 0.25 was allowed and predicting no change gives 0.44. That supports a large change's direction, and not its size. The other quantities are unchecked. No measured shift was compared for Ca. No measured shift was compared for In.", "limits": "There is no silicon channel, gate metal or fixed charge, and the layer was put at the interface by hand. The potentials have no explicit long-range electrostatics. PET-MAD's energies favour large dipoles more than r²SCAN's do, so it probably exaggerates differences between layers. The slab's free faces can set its gap. The melt's height is fixed by an assumed volume for each oxide, which the added thickness mostly repeats.", "note": "This is one small glass. Its step scatters from glass to glass by 0.6 to 1.2 V, depending on the layer, so only the mean of many is a prediction. A state's shares are as the DFT code divides it among the atoms, and another division would give other shares.", "zero_of_the_shifts": "The blank only adds HfO₂ to HfO₂, which should shift nothing, yet its vacuum step lies 0.26 ± 0.05 V from that of the stack with no layer, for an unknown cause. So the zero of these shifts is unsure by about that much, and those from the blank were mostly more negative than the measured ones.", "threshold_shift_of_all_cells_V": {"mean": -0.703, "standard_error": 0.071, "cells": 127, "mean_from_the_stack_with_no_layer": -0.442}, "r2SCAN": {"vacuum_step_hafnia_less_silica_eV": 0.438, "slab_gap_eV": 2.809, "highest_filled_state_shares": {"O": 0.94, "Si": 0.0, "Hf": 0.04, "Ca": 0.02, "In": 0.0}, "lowest_empty_state_shares": {"O": 0.54, "Si": 0.03, "Hf": 0.02, "Ca": 0.04, "In": 0.36}, "threshold_shift_V": -1.82, "largest_force_left_eV_per_angstrom": 0.088, "dopants": {"Ca": {"effective_coordination_number": 5.28, "oxygen_bond_angstrom": 2.361, "share_of_its_oxygens_on_Si": 0.63, "share_of_its_oxygens_on_Hf": 0.37}, "In": {"effective_coordination_number": 4.07, "oxygen_bond_angstrom": 2.086, "share_of_its_oxygens_on_Si": 0.22, "share_of_its_oxygens_on_Hf": 0.78}}, "Si_O_Si_bridges": 46, "oxygens_on_one_Si": 6, "O_O_bonds": 0}, "structure_from_the_learned_potentials": {"cell_angstrom": [10.5, 10.5, 29.0], "elements": "O O O O O O O O Si O Si O O O Si O Si O O Si O Si O O Si Si Si O O O Si O O O Si O Si O O O Si O O O O O O O O Si Si Si Si O Si O O O O Si O O Si O Si O Si O O O Si Si Hf O O Hf Hf O O O O Hf O O O O O Hf O Hf O O O O Hf O O Hf O Hf O Hf O O O O O O Hf O O O O Hf Hf Hf O Hf O O Hf O O O Hf O Hf O O O Hf Hf O O Hf O Hf O O O Hf O Hf O Ca O O Ca O O O Ca In In O Ca O O Ca O Ca", "tags": "00101010110110110010100000011110010101010110100010100010111100111010101121212222121221211112112121121212221122221211212211212212212211211112121111111111111111111", "positions_angstrom": [[5.346, 7.885, 5.68], [6.791, 5.822, 6.081], [7.396, 0.32, 10.645], [0.037, 2.566, 6.896], [7.811, 6.612, 11.756], [3.437, 4.273, 8.315], [1.245, 3.398, 13.324], [1.665, 0.792, 5.928], [3.923, 8.266, 11.624], [9.259, 1.841, 9.867], [1.586, 2.216, 6.69], [7.069, 4.659, 9.974], [0.104, 7.957, 11.456], [2.336, 8.826, 7.426], [8.63, 0.454, 9.518], [1.886, 3.229, 10.253], [7.77, 0.373, 6.529], [4.191, 5.452, 6.056], [6.498, 4.711, 12.68], [1.474, 7.513, 7.903], [5.684, 2.463, 12.01], [8.383, 5.905, 6.35], [7.542, 0.557, 8.124], [5.347, 9.317, 7.876], [9.937, 8.491, 6.14], [5.214, 8.133, 8.991], [2.143, 9.734, 6.065], [1.379, 10.297, 11.61], [7.114, 9.083, 12.468], [4.016, 8.453, 10.008], [10.456, 9.562, 11.283], [5.153, 6.782, 8.076], [8.458, 3.424, 8.215], [3.212, 1.587, 12.24], [2.932, 2.97, 9.13], [3.825, 9.632, 12.45], [5.375, 6.476, 6.478], [7.506, 1.26, 13.197], [8.534, 5.994, 7.975], [5.229, 7.401, 12.137], [9.028, 3.075, 6.717], [8.308, 3.46, 12.131], [9.361, 4.997, 10.429], [8.937, 9.77, 6.23], [1.203, 5.456, 11.766], [9.098, 7.178, 5.603], [3.725, 9.862, 5.624], [1.899, 6.135, 7.123], [9.739, 9.776, 9.788], [8.52, 4.809, 9.086], [6.741, 7.792, 11.564], [2.922, 4.879, 6.884], [5.168, 9.394, 6.248], [10.449, 7.977, 7.594], [7.82, 0.028, 12.227], [0.84, 8.941, 5.361], [6.534, 8.075, 9.965], [2.603, 7.45, 11.898], [9.42, 10.244, 12.326], [4.112, 2.737, 11.617], [6.382, 10.398, 5.815], [2.355, 1.893, 8.076], [1.307, 6.926, 11.086], [4.315, 2.519, 9.963], [6.94, 2.98, 13.028], [8.192, 1.866, 6.02], [2.577, 0.184, 12.702], [2.261, 3.598, 6.092], [1.557, 7.087, 9.478], [8.988, 4.465, 5.866], [2.151, 4.642, 12.894], [7.715, 4.968, 11.534], [3.887, 2.407, 23.214], [9.489, 9.043, 18.354], [2.598, 4.16, 23.584], [5.21, 7.647, 17.736], [1.221, 4.159, 22.114], [0.099, 9.41, 21.818], [7.879, 5.902, 21.623], [7.874, 9.404, 21.623], [1.444, 0.62, 20.003], [3.884, 9.407, 23.215], [6.768, 3.102, 14.644], [5.352, 5.908, 21.816], [5.038, 7.657, 23.635], [6.607, 4.159, 19.885], [2.625, 9.408, 21.631], [5.24, 4.205, 18.182], [6.504, 5.918, 17.946], [0.169, 4.098, 18.253], [6.619, 2.489, 17.838], [7.843, 7.656, 23.576], [6.638, 0.695, 19.884], [6.583, 9.347, 17.988], [1.221, 7.66, 22.116], [1.43, 7.716, 19.894], [2.593, 0.658, 23.586], [2.809, 9.455, 19.476], [5.653, 0.656, 16.084], [3.889, 5.907, 23.212], [1.491, 9.57, 17.901], [6.472, 4.159, 22.109], [3.963, 0.647, 19.713], [10.284, 7.66, 23.639], [5.04, 4.158, 23.636], [2.595, 7.66, 23.587], [9.265, 2.613, 17.774], [1.423, 4.041, 19.977], [9.132, 9.407, 23.207], [2.629, 5.911, 21.63], [0.102, 2.41, 21.818], [5.348, 9.41, 21.819], [3.943, 4.136, 19.704], [9.134, 2.409, 23.208], [5.356, 0.599, 18.177], [0.066, 0.599, 18.126], [5.035, 0.659, 23.638], [2.75, 2.338, 19.49], [7.842, 0.66, 23.572], [10.282, 0.658, 23.636], [0.438, 7.637, 18.005], [10.098, 0.703, 16.219], [7.845, 4.161, 23.585], [7.122, 7.644, 19.992], [6.465, 0.659, 22.106], [7.876, 2.416, 21.624], [7.912, 9.498, 19.485], [0.104, 5.91, 21.823], [10.286, 4.157, 23.638], [3.969, 5.852, 17.816], [1.219, 0.659, 22.114], [9.134, 5.906, 23.21], [9.109, 0.747, 19.549], [9.463, 6.201, 18.223], [6.468, 7.659, 22.106], [4.018, 7.683, 19.533], [2.874, 5.934, 19.571], [4.102, 2.359, 17.824], [1.466, 5.795, 18.198], [2.627, 2.405, 21.632], [7.912, 5.818, 19.438], [5.349, 2.41, 21.818], [8.014, 2.495, 19.404], [0.817, 4.187, 16.298], [2.855, 9.134, 15.822], [3.623, 4.166, 12.208], [4.653, 7.532, 15.873], [1.051, 2.177, 15.271], [9.147, 4.163, 19.742], [4.059, 9.503, 17.765], [1.338, 2.259, 18.032], [5.024, 5.829, 14.19], [4.99, 2.45, 15.645], [2.355, 5.585, 16.14], [1.401, 7.477, 16.254], [0.014, 3.124, 11.299], [2.718, 5.612, 14.065], [4.457, 4.326, 15.943], [6.637, 2.399, 9.744], [2.195, 0.256, 14.248], [8.005, 1.564, 15.971]]}, "structure_after_r2SCAN": {"cell_angstrom": [10.5, 10.5, 29.0], "elements": "O O O O O O O O Si O Si O O O Si O Si O O Si O Si O O Si Si Si O O O Si O O O Si O Si O O O Si O O O O O O O O Si Si Si Si O Si O O O O Si O O Si O Si O Si O O O Si Si Hf O O Hf Hf O O O O Hf O O O O O Hf O Hf O O O O Hf O O Hf O Hf O Hf O O O O O O Hf O O O O Hf Hf Hf O Hf O O Hf O O O Hf O Hf O O O Hf Hf O O Hf O Hf O O O Hf O Hf O Ca O O Ca O O O Ca In In O Ca O O Ca O Ca", "tags": "00101010110110110010100000011110010101010110100010100010111100111010101121212222121221211112112121121212221122221211212211212212212211211112121111111111111111111", "positions_angstrom": [[5.346, 7.885, 5.68], [6.791, 5.822, 6.081], [7.396, 0.297, 10.618], [0.037, 2.566, 6.896], [7.784, 6.564, 11.74], [3.437, 4.273, 8.315], [1.181, 3.238, 13.126], [1.665, 0.792, 5.928], [3.896, 8.196, 11.596], [9.286, 1.774, 9.796], [1.586, 2.216, 6.69], [7.056, 4.649, 9.934], [0.09, 7.912, 11.431], [2.336, 8.826, 7.426], [8.614, 0.401, 9.491], [1.898, 3.168, 10.272], [7.77, 0.373, 6.529], [4.191, 5.452, 6.056], [6.414, 4.662, 12.606], [1.474, 7.513, 7.903], [5.683, 2.395, 11.847], [8.383, 5.905, 6.35], [7.542, 0.557, 8.124], [5.347, 9.317, 7.876], [9.937, 8.491, 6.14], [5.214, 8.133, 8.991], [2.143, 9.734, 6.065], [1.378, 10.255, 11.394], [7.132, 9.041, 12.445], [3.994, 8.432, 9.982], [10.441, 9.508, 11.187], [5.153, 6.782, 8.076], [8.458, 3.424, 8.215], [3.258, 1.498, 12.241], [2.932, 2.97, 9.13], [3.744, 9.553, 12.419], [5.375, 6.476, 6.478], [7.48, 1.217, 13.145], [8.534, 5.994, 7.975], [5.209, 7.356, 12.09], [9.028, 3.075, 6.717], [8.24, 3.421, 12.099], [9.354, 4.975, 10.42], [8.937, 9.77, 6.23], [1.162, 5.356, 11.579], [9.098, 7.178, 5.603], [3.725, 9.862, 5.624], [1.899, 6.135, 7.123], [9.687, 9.688, 9.712], [8.52, 4.809, 9.086], [6.721, 7.75, 11.561], [2.922, 4.879, 6.884], [5.168, 9.394, 6.248], [10.449, 7.977, 7.594], [7.827, -0.016, 12.193], [0.84, 8.941, 5.361], [6.532, 8.07, 9.958], [2.589, 7.35, 11.855], [9.436, 10.226, 12.239], [4.094, 2.653, 11.539], [6.382, 10.398, 5.815], [2.355, 1.893, 8.076], [1.279, 6.87, 11.047], [4.299, 2.447, 9.89], [6.818, 2.954, 12.954], [8.192, 1.866, 6.02], [2.497, 0.11, 12.576], [2.261, 3.598, 6.092], [1.551, 7.088, 9.454], [8.988, 4.465, 5.866], [2.062, 4.497, 12.703], [7.657, 4.932, 11.517], [3.124, 2.023, 22.705], [8.816, 8.678, 17.892], [1.835, 3.776, 23.075], [4.646, 7.312, 17.402], [0.458, 3.775, 21.606], [-0.664, 9.026, 21.309], [7.116, 5.518, 21.115], [7.11, 9.02, 21.114], [0.708, 0.25, 19.486], [3.12, 9.023, 22.706], [6.323, 2.944, 14.487], [4.589, 5.524, 21.308], [4.274, 7.273, 23.127], [5.873, 3.791, 19.391], [1.862, 9.024, 21.123], [4.528, 3.815, 17.679], [5.851, 5.486, 17.405], [-0.57, 3.758, 17.788], [5.916, 2.094, 17.385], [7.08, 7.272, 23.067], [5.914, 0.306, 19.403], [5.957, 9.04, 17.47], [0.457, 7.276, 21.607], [0.708, 7.347, 19.394], [1.829, 0.274, 23.077], [2.111, 9.081, 19.007], [5.013, 0.261, 15.588], [3.126, 5.523, 22.703], [0.832, 9.186, 17.409], [5.709, 3.775, 21.6], [3.242, 0.288, 19.238], [9.521, 7.276, 23.131], [4.276, 3.774, 23.128], [1.832, 7.276, 23.079], [8.588, 2.219, 17.33], [0.668, 3.638, 19.472], [8.369, 9.023, 22.698], [1.866, 5.527, 21.122], [-0.662, 2.026, 21.309], [4.585, 9.026, 21.31], [3.2, 3.761, 19.183], [8.371, 2.025, 22.699], [4.653, 0.242, 17.705], [-0.611, 0.203, 17.674], [4.272, 0.275, 23.13], [2.032, 1.97, 18.984], [7.079, 0.276, 23.063], [9.519, 0.274, 23.127], [-0.251, 7.276, 17.506], [9.49, 0.318, 15.753], [7.082, 3.777, 23.076], [6.308, 7.266, 19.409], [5.702, 0.275, 21.598], [7.112, 2.032, 21.115], [7.221, 9.138, 19.002], [-0.659, 5.526, 21.314], [9.523, 3.773, 23.129], [3.3, 5.529, 17.337], [0.455, 0.275, 21.605], [8.37, 5.522, 22.701], [8.387, 0.37, 19.064], [8.773, 5.824, 17.756], [5.705, 7.275, 21.597], [3.323, 7.313, 19.118], [2.187, 5.585, 19.093], [3.396, 1.96, 17.326], [0.774, 5.43, 17.736], [1.864, 2.021, 21.124], [7.19, 5.431, 18.94], [4.586, 2.026, 21.31], [7.292, 2.116, 18.935], [0.074, 3.892, 15.824], [2.307, 8.722, 15.414], [3.605, 4.077, 12.138], [4.243, 7.282, 15.516], [0.51, 1.855, 15.021], [8.412, 3.793, 19.263], [3.416, 9.106, 17.353], [0.662, 1.89, 17.487], [4.782, 5.545, 14.175], [4.387, 2.049, 15.129], [1.686, 5.218, 15.747], [0.749, 7.117, 15.782], [-0.063, 3.058, 11.219], [2.469, 5.527, 13.862], [3.868, 3.902, 15.555], [6.638, 2.376, 9.705], [1.92, 0.135, 14.054], [7.395, 1.153, 15.61]]}, "run_times": ["melt and quench of 2 cells with the learned potential PET-MAD, 64 runs (161 atoms): 2,178 to 7,550 s each on 4 vCPUs (AMD EPYC, Intel Xeon).", "r²SCAN relaxation, 127 runs (161 atoms): 115 to 838 s each on 16 vCPUs (AMD EPYC, Intel Xeon).", "HSE06 single point, 4 runs (161 atoms): 594 to 730 s each on 16 vCPUs (AMD EPYC)."]}